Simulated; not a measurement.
{"formula": "LaAu3Zn", "space_group": "Pnma", "property": "relaxed structure and formation energy", "method": {"name": "r²SCAN", "program": "dft", "known_error": "On alloys and other crystals with few anions or none in our tests, it missed measured formation enthalpies by 0.05 eV per atom and volumes by 1.5% on average. Its competing phases and elements may have used any of our builds. Put on one zero, their energies agreed within 0.13 meV per atom in nine of ten, but about one magnetic run in fifty ended in another state."}, "notes": ["A learned potential took the relaxation's first steps, and DFT finished it. No distortion of lower symmetry was looked for, except any that an order of spins or orbitals brings, so the crystal may be unstable against one.", "The values with spin–orbit coupling rest on a further run, with no atom moved. All the others leave it out.", "The hull is built from a list of measured and predicted phases of these elements, in the same method. Most of those were relaxed by a learned potential and then loosely by DFT, which in a few left the potential's cell as it was.", "In our tests the cohesive energies of 22 transition metals missed by 0.4 eV per atom on average, and a compound carries its elements' errors in proportion.", "The states at the Fermi level are averaged over about 0.1 eV.", "A label such as Au1 counts that element's sites, in the structure's order.", "The formation energy is relative to double hcp La, fcc Au and hcp Zn.", "Our list of phases has no other structure of this formula, so none was compared."], "structure": {"cell": {"a": 9.04, "b": 5.022, "c": 9.221}, "sites": [["La", "4c", 0.2366, 0.25, 0.0038], ["Au", "4c", 0.081, 0.25, 0.3817], ["Au", "4c", 0.3823, 0.25, 0.664], ["Au", "4c", 0.398, 0.25, 0.3491], ["Zn", "4c", 0.0938, 0.25, 0.6612]], "relaxed_in": "r²SCAN", "before_relaxation": {"source": "a calculated one from the Alexandria database", "space_group": "Pnma", "cell": {"a": 9.187, "b": 4.969, "c": 9.364}, "sites": [["La", "4c", 0.2365, 0.25, 0.0042], ["Au", "4c", 0.08, 0.25, 0.3822], ["Au", "4c", 0.3852, 0.25, 0.6639], ["Au", "4c", 0.3964, 0.25, 0.3478], ["Zn", "4c", 0.0971, 0.25, 0.6621]]}}, "values": {"formation_energy_eV_per_atom": -0.637, "energy_above_hull_meV_per_atom": 55, "cohesive_energy_eV_per_atom": 3.77, "band_gap_eV": 0.0, "states_at_fermi_level_per_eV_per_atom": 0.44, "unenhanced_sommerfeld_coefficient_mJ_per_K2_per_mol_of_atoms": 1.04, "density_g_per_cm3": 12.62, "volume_Å3_per_atom": 20.93, "magnetic_order": "none", "formation_energy_with_spin_orbit_eV_per_atom": -0.64, "band_gap_with_spin_orbit_eV": 0.0, "states_at_fermi_level_with_spin_orbit_per_eV_per_atom": 0.45, "dimensions_of_bonding": 3, "is_polar": false, "nearest_neighbours_Å": {"Au–Zn": 2.5, "Au–Au": 2.7, "La–Au": 3.11}, "neighbours": {"La": "12 Au at 3.11 to 3.76 Å and 4 Zn (2 at 3.28, 1 at 3.41 and 1 at 3.57 Å)", "Au1": "3 Zn (1 at 2.58 and 2 at 2.99 Å), 4 Au (1 at 2.70, 1 at 2.88 and 2 at 3.23 Å) and 4 La (2 at 3.21, 1 at 3.29 and 1 at 3.76 Å) [2 more Au at 3.63 Å]", "Au2": "2 Zn at 2.50 and 2.61 Å (140° apart), 5 Au (1 at 2.91, 2 at 3.20 and 2 at 3.23 Å) and 4 La (2 at 3.11, 1 at 3.40 and 1 at 3.56 Å)", "Au3": "5 Au at 2.70 to 3.20 Å, 2 Zn at 3.05 Å and 4 La (2 at 3.13, 1 at 3.35 and 1 at 3.50 Å)", "Zn": "7 Au (3 at 2.50 to 2.61 and 4 at 2.99 to 3.05 Å) and 4 La (2 at 3.28, 1 at 3.41 and 1 at 3.57 Å)"}, "lowest_mixture_of_other_formulas": [{"formula": "La2Au6Zn3", "space_group": "R-3c", "share_of_atoms": 0.733, "formation_energy_eV_per_atom": -0.661, "structure_is_by_analogy": true}, {"formula": "LaAu3", "space_group": "P2_1/m", "share_of_atoms": 0.267, "formation_energy_eV_per_atom": -0.774, "structure_is_from": "our own calculations"}], "energy_above_that_mixture_meV_per_atom": 55}, "notes_on_the_results": {"notes": ["The relaxed crystal is itself among the listed phases, one from Alexandria.", "No lower state came from starting with parallel or opposed spins."]}, "run_times": {"relaxation_and_ground_state": ["The learned potential PET-MAD, first guess at the structure, which DFT may not use (20 atoms): 8 s on 4 vCPUs (AMD EPYC).", "r²SCAN single point, 4 runs (20 atoms): from 24 s (90 k-points, light settings) to 30 s (96 k-points, light settings) on 4 vCPUs (Intel Xeon), summing to 1.8 min.", "r²SCAN single point, 9 runs: from 22 s (20 atoms, 90 k-points, spin-polarised, light settings) to 55 s (40 atoms, 48 k-points, spin-polarised, light settings) on 16 vCPUs (Intel Xeon), summing to 5.5 min.", "r²SCAN relaxation, 2 runs (20 atoms): 39 s (90 k-points, 5 steps) and 60 s (224 k-points, 4 steps) on 16 vCPUs (Intel Xeon).", "r²SCAN single point with band energies (20 atoms, 108 k-points, bands at 129 k-points): 76 s on 16 vCPUs (Intel Xeon).", "r²SCAN single point with density of states (20 atoms, 54 k-points, 432-point k-mesh for the density of states): 28 s on 16 vCPUs (Intel Xeon).", "r²SCAN+SOC single point with density of states (20 atoms, 54 k-points, 432-point k-mesh for the density of states): 2.1 min on 16 vCPUs (Intel Xeon).", "Together these used 3.0 vCPU-hours."]}}